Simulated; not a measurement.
{"formula": "Pd3Sn", "space_group": "Pm-3m", "property": "electric field gradients and quadrupole couplings", "method": {"name": "r²SCAN", "program": "dft", "known_error": "In our tests on 74 crystals, 83 quadrupole couplings of various elements lay typically 10% from the measured ones, and within 25% four times in five, though small ones can be far off."}, "notes": ["The gradients are for atoms at rest. Vzz is the tensor's principal value of largest size.", "Spin–orbit coupling is left out, which can move the gradients at and beside Sn. In our tests it moved some heavy elements' by next to nothing, and Bi's in Bi₂Se₃ by over half."], "caution": "The crystal's structure or ground state is in some doubt; see the notes after the results.", "values": {"sites": {"Pd": {"Vzz_1e21_V_per_m2": null}, "Sn": {"Vzz_1e21_V_per_m2": 0.0}}}, "structure": {"cell": {"a": 4.002}, "sites": [["Pd", "3c", 0, 0.5, 0.5], ["Sn", "1a", 0, 0, 0]], "relaxed_in": "r²SCAN", "starting_structure": "a measured one from the Crystallography Open Database"}, "ground_state": {"method": "r²SCAN", "program": "dft", "energy_above_hull_meV_per_atom": 0, "magnetic_order": "none"}, "notes_on_the_results": {"notes": ["In 10²¹ V/m², Vzz comes out as −8.01 (asymmetry 0.00) at Pd. That isn't given as a value, since it's what is left of large parts that cancel, on which our codes have disagreed.", "The remaining notes are on the crystal's structure and ground state.", "Learned potentials relaxed some other structures of this formula and put them higher, and DFT didn't calculate them, so one may still be lower.", "Spin–orbit coupling takes the ground state's density of states at the Fermi level from 0.21 to 0.16 per eV per atom."]}, "run_times": {"this_property": ["r²SCAN single point with electric field gradients, 2 runs (4 atoms): 13 s (6,912 k-points) and 21 s (16,384 k-points) on 4 vCPUs (Intel Xeon)."]}}